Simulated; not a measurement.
{"molecule": "IrH2Cl", "what": "How chlorodihydridoiridium ionises, takes up an electron and breaks into ions, in the gas", "formula": "H2ClIr", "about": "Each species is calculated as one molecule in vacuum, in its lowest form found. Molecules are chosen to fill series, and some have never been made.", "series": ["The ions of MH2Cl, in the gas", "The ions of IrClX2, in the gas", "The ions of IrH2X, in the gas", "The ions of IrHₙCl, in the gas", "The ions of IrH₃₋ₙClₙ, in the gas", "The ions of IrH2Clₙ, in the gas", "Ions by the loss of H from MH2Cl, in the gas", "Ions by the loss of X from IrClX2, in the gas", "Ions by the loss of H from IrH2X, in the gas", "Ions by the loss of H from IrH₃₋ₙClₙ, in the gas", "Ions by the loss of H from IrH2Clₙ, in the gas", "Ions by the loss of Cl from MH2Cl, in the gas", "Ions by the loss of Cl from IrClX2, in the gas", "Ions by the loss of X from IrH2X, in the gas", "Ions by the loss of Cl from IrHₙCl, in the gas", "Ions by the loss of Cl from IrH₃₋ₙClₙ, in the gas"], "method": {"program": "PySCF 2.15.1, with density fitting. Our own code converges most of its orbitals, by direct minimisation, moves the atoms, and does some of its sums in a faster order.", "structures": "Relaxed in ωB97X-D3(BJ) and def2-TZVP (def2-SVP on C and H past 12 atoms), with core potentials beyond Kr, and with diffuse s and p functions for an anion. Differences of its forces gave the harmonic vibrations. Hirshfeld's charges and spins rest on spherical, spin-restricted Hartree–Fock atoms in their ground configurations, with fractional fillings.", "search": "A neutral's shapes, conformers and spins were searched with the learned potential OrbMol-v2, and then with DFT. Each ion was relaxed in its likely spins, first in def2-SVP, from the neutral's structure, from forms that the potential proposed and, with up to 8 atoms, from stretched and bent ones. It's the lowest form that any start reached, even if its bonds changed. Other isomers weren't searched for, and may lie lower.", "energies": "Differences of single points on those structures, with all electrons and scalar relativity (X2C), in x2c-TZVPPall with diffuse s, p and d functions (on H, x2c-TZVPall with a diffuse s). Each electronic state is the lowest found in ωB97X-D3(BJ), and the other methods start from it. Open shells are unrestricted, and so is a singlet where that was found to lower it. The main method is ωB97M-V, whose VV10 term is added after convergence, and B2GP-PLYP is a double hybrid. Each species has the spin that is lowest in ωB97M-V, unless all three other functionals put another lower. PBE0, and r²SCAN more so, tend to spread a hole or an extra electron too widely, which makes such ions too stable. An anion counts only if it holds its electron, in ωB97M-V and at its own structure, since the energy of one that doesn't depends on the basis.", "CCSD(T)": "On BHandHLYP's determinant of the same state, in x2c-QZVPPall with diffuse s to f functions (on H, x2c-TZVPPall with diffuse s and p). The empty orbitals are cut to the natural ones with fillings over about 10⁻⁴, and MP2 adds the rest. The valence is correlated, with the outer core of groups 1 to 12 and the filled d shell of groups 13 and 14. It isn't extrapolated to a complete basis.", "shared_terms": "Every method's value includes the same spin–orbit shift, from two-component X2C with Boettger's screening, in a split-valence basis, with 30% exact and 70% non-collinear Slater exchange, whose spin part is scaled where a transition metal's spin would otherwise change. In tests that scaling itself lowered a state by up to 0.14 eV (2% of an ionisation energy), and which states had it isn't recorded. The shift can also miss much of a degenerate level's lowering, which matters most in small radicals of heavy metals. Adiabatic values and thresholds are for 0 K, with the same unscaled zero-point energies. Vertical ones have none. An affinity is positive where the anion lies below the neutral."}, "checks_against_measurements": ["On 24 measured vertical ionisation energies of transition metals' compounds (d⁰ and d¹⁰ halides and oxides, metallocenes and two carbonyls), ωB97M-V is off by a mean of 0.22 eV (2.3%), which passes the limit of 5% that was set beforehand, as do its trends. It had no case like this one, so this counts as unchecked.", "On 23 measured adiabatic ionisation energies of transition metals' compounds (small oxides, carbonyls, Cp compounds and three monofluorides), ωB97M-V is off by a mean of 0.22 eV (2.9%), which passes the limit of 5% that was set beforehand, as do its trends. It had no case like this one, so this counts as unchecked.", "On 36 measured adiabatic electron affinities of transition metals' compounds (mostly oxides and carbonyls, with only two halides), ωB97M-V is off by a mean of 0.20 eV (9.8%), which passes the limit of 12% that was set beforehand, as do its trends. It had no case like this one, so this counts as unchecked.", "On 14 measured vertical detachment energies (two thirds of them of metal halides' closed-shell anions), ωB97M-V is off by a mean of 0.13 eV (2.7%), but that is too few to judge. It gave no value for 1 more. Its mean signed error is -2.0%, and its largest is 0.22 eV. Its differences between related molecules are 17% off, and 5 of the 5 that are clearly not zero have the right sign. The other methods' mean errors are PBE0-D3(BJ) 11.1% on 14, r²SCAN-D4 15.0% on 14, B2GP-PLYP-D3(BJ) 5.4% on 14, CCSD(T) 1.2% on 14.", "On 16 measured thresholds of dissociative ionisation (of halomethanes, three hydrides and three carbonyls), ωB97M-V is off by a mean of 0.25 eV (2.1%), which passes the limit of 3% that was set beforehand, as do its trends. It had no case like this one, so this counts as unchecked.", "Vertical affinities and the other thresholds have no check of their own."], "check_of_the_search": "120 of these molecules, of up to 25 atoms, were drawn at random and calculated again from other starts, with twice the search. Of 63 main-group ones, 59 kept their ionisation energies and adiabatic affinity within 0.05 eV (about 0.5% of an ionisation energy), and in 1 a value changed by over 0.2 eV or only one search found the ion. Of 57 with a transition metal, 54 kept their ionisation energies and adiabatic affinity within 0.05 eV (about 0.5% of an ionisation energy), and in none a value changed by over 0.2 eV or only one search found the ion.", "check_in_a_second_code": "Psi4 1.11 repeated ωB97M-V's single points for 56 small molecules drawn at random, from its own first guess and with no search for the electronic state. Of 99 adiabatic ionisation energies and affinities, 88 agree within 0.02 eV (about 0.2% of an ionisation energy, or 1% of an affinity), and 9 differ by over 0.1 eV. In 8 of those Psi4's total energies are the higher, as they would be if it stopped in a higher state. The median difference is 0.3 meV. ", "doubts": ["Some of these results are doubtful; see the notes after them."], "ionisation": {"vertical_ionisation_energy": {"eV": {"ωB97M-V": 9.2, "PBE0-D3(BJ)": 9.11, "r²SCAN-D4": 9.0, "B2GP-PLYP-D3(BJ)": 9.17, "CCSD(T)": 9.2}, "agreement": "They agree on its sign, and span 0.20 eV (2% of ωB97M-V's).", "of_which_eV": {"spin–orbit": -0.21}}, "adiabatic_ionisation_energy": {"eV": {"ωB97M-V": 9.11, "PBE0-D3(BJ)": 9.01, "r²SCAN-D4": 8.96, "B2GP-PLYP-D3(BJ)": 9.06, "CCSD(T)": 9.11}, "agreement": "They agree on its sign, and span 0.15 eV (2% of ωB97M-V's).", "of_which_eV": {"zero-point": 0.02, "spin–orbit": -0.09}}, "the_ion's_relaxation_from_the_neutral's_structure_in_ωB97M-V_eV": -0.24, "the_orbital_that_is_emptied_in_ωB97M-V": {"percent_on": {"Ir 5d": 74, "Cl 3p": 25}, "rms_radius_Å": 1.5, "without_that_electron_it_is_a": "doublet"}}, "attachment": {"vertical_electron_affinity": {"eV": {"ωB97M-V": 1.29, "PBE0-D3(BJ)": 1.34, "r²SCAN-D4": 1.39, "B2GP-PLYP-D3(BJ)": 1.34, "CCSD(T)": 1.35}, "agreement": "They agree on its sign, and span 0.10 eV (8% of ωB97M-V's).", "of_which_eV": {"spin–orbit": -0.07}}, "adiabatic_electron_affinity": {"eV": {"ωB97M-V": 2.56, "PBE0-D3(BJ)": 2.46, "r²SCAN-D4": 2.45, "B2GP-PLYP-D3(BJ)": 2.53, "CCSD(T)": 2.54}, "agreement": "They agree on its sign, and span 0.11 eV (4% of ωB97M-V's).", "of_which_eV": {"zero-point": 0.06, "spin–orbit": 0.12}}, "anion's_vertical_detachment_energy": {"eV": {"ωB97M-V": 2.85, "PBE0-D3(BJ)": 2.81, "r²SCAN-D4": 2.73, "B2GP-PLYP-D3(BJ)": 2.97, "CCSD(T)": 2.95}, "agreement": "They agree on its sign, and span 0.24 eV (8% of ωB97M-V's).", "of_which_eV": {"spin–orbit": -0.13}}, "the_ion's_relaxation_from_the_neutral's_structure_in_ωB97M-V_eV": -1.02, "the_extra_electron's_orbital_in_the_relaxed_anion_in_ωB97M-V": {"percent_on": {"Ir 5d": 86, "Cl 3p": 12}, "rms_radius_Å": 1.4, "without_that_electron_it_is_a": "triplet"}}, "breaking": {"a_threshold_is": "The least energy that an electron has to bring, for two parts at rest in their lowest forms. An ion can appear later than that, since no barrier or rate of breaking is calculated, and attachment happens only at the molecule's resonances, which aren't calculated either. A negative threshold means that the step gives out energy. To break a bond into neutrals or an ion pair, an electron usually has to excite the molecule first, which can take several eV more than the energy given. Only the breaks that are listed were calculated, and another, such as one within a ligand or the loss of H2 or HX, may need less.", "breaks": [{"parts": [{"species": "IrHCl", "name": "chlorohydridoiridium", "spins": {"IrHCl": "doublet", "IrHCl⁺": "triplet", "IrHCl⁻": "triplet"}, "in_ωB97M-V_eV": {"adiabatic ionisation energy": 9.06, "adiabatic electron affinity": 2.72}}, {"species": "H", "name": "hydrogen atom", "spins": {"H": "doublet", "H⁺": "singlet", "H⁻": "singlet"}, "in_ωB97M-V_eV": {"adiabatic ionisation energy": 13.45, "adiabatic electron affinity": 0.76}}], "thresholds": [{"bond dissociation energy at 0 K": "IrH2Cl → IrHCl + H", "eV": {"ωB97M-V": 3.03, "PBE0-D3(BJ)": 3.03, "r²SCAN-D4": 3.18, "B2GP-PLYP-D3(BJ)": 3.08, "CCSD(T)": 3.16}, "agreement": "They agree on its sign, and span 0.15 eV (5% of ωB97M-V's).", "of_which_eV": {"zero-point": -0.24, "spin–orbit": -0.24}}, {"dissociative ionisation": "e⁻ + IrH2Cl → IrHCl⁺ + H + 2 e⁻", "eV": {"ωB97M-V": 12.09, "PBE0-D3(BJ)": 11.99, "r²SCAN-D4": 12.1, "B2GP-PLYP-D3(BJ)": 12.13, "CCSD(T)": 12.19}, "agreement": "They agree on its sign, and span 0.20 eV (2% of ωB97M-V's).", "of_which_eV": {"zero-point": -0.23, "spin–orbit": -0.26}, "dissociation_energy_of_IrH2Cl⁺_into_these_in_ωB97M-V_eV": 2.99}, {"dissociative ionisation": "e⁻ + IrH2Cl → IrHCl + H⁺ + 2 e⁻", "eV": {"ωB97M-V": 16.48, "PBE0-D3(BJ)": 16.66, "r²SCAN-D4": 16.79, "B2GP-PLYP-D3(BJ)": 16.66, "CCSD(T)": 16.76}, "agreement": "They agree on its sign, and span 0.31 eV (2% of ωB97M-V's).", "of_which_eV": {"zero-point": -0.24, "spin–orbit": -0.24}, "dissociation_energy_of_IrH2Cl⁺_into_these_in_ωB97M-V_eV": 7.37}, {"dissociative attachment": "e⁻ + IrH2Cl → IrHCl⁻ + H", "eV": {"ωB97M-V": 0.31, "PBE0-D3(BJ)": 0.42, "r²SCAN-D4": 0.5, "B2GP-PLYP-D3(BJ)": 0.38, "CCSD(T)": 0.44}, "agreement": "They agree on its sign, and span 0.19 eV (61% of ωB97M-V's).", "of_which_eV": {"zero-point": -0.25, "spin–orbit": -0.38}, "dissociation_energy_of_IrH2Cl⁻_into_these_in_ωB97M-V_eV": 2.87}, {"dissociative attachment": "e⁻ + IrH2Cl → IrHCl + H⁻", "eV": {"ωB97M-V": 2.27, "PBE0-D3(BJ)": 2.44, "r²SCAN-D4": 2.5, "B2GP-PLYP-D3(BJ)": 2.57, "CCSD(T)": 2.44}, "agreement": "They agree on its sign, and span 0.30 eV (13% of ωB97M-V's).", "of_which_eV": {"zero-point": -0.24, "spin–orbit": -0.24}, "dissociation_energy_of_IrH2Cl⁻_into_these_in_ωB97M-V_eV": 4.83}, {"ion pair": "e⁻ + IrH2Cl → IrHCl⁺ + H⁻ + e⁻", "eV": {"ωB97M-V": 11.33, "PBE0-D3(BJ)": 11.41, "r²SCAN-D4": 11.42, "B2GP-PLYP-D3(BJ)": 11.62, "CCSD(T)": 11.47}, "agreement": "They agree on its sign, and span 0.29 eV (3% of ωB97M-V's).", "of_which_eV": {"zero-point": -0.23, "spin–orbit": -0.26}}]}, {"parts": [{"species": "IrH2", "name": "iridium dihydride", "spins": {"IrH2": "doublet", "IrH2⁺": "triplet", "IrH2⁻": "singlet"}, "in_ωB97M-V_eV": {"adiabatic ionisation energy": 8.74, "adiabatic electron affinity": 0.74}}, {"species": "Cl", "name": "chlorine atom", "spins": {"Cl": "doublet", "Cl⁺": "triplet", "Cl⁻": "singlet"}, "in_ωB97M-V_eV": {"adiabatic ionisation energy": 12.99, "adiabatic electron affinity": 3.59}}], "thresholds": [{"bond dissociation energy at 0 K": "IrH2Cl → IrH2 + Cl", "eV": {"ωB97M-V": 3.41, "PBE0-D3(BJ)": 3.42, "r²SCAN-D4": 3.54, "B2GP-PLYP-D3(BJ)": 3.41, "CCSD(T)": 3.38}, "agreement": "They agree on its sign, and span 0.16 eV (5% of ωB97M-V's).", "of_which_eV": {"zero-point": -0.1, "spin–orbit": -0.07}}, {"dissociative ionisation": "e⁻ + IrH2Cl → IrH2⁺ + Cl + 2 e⁻", "eV": {"ωB97M-V": 12.15, "PBE0-D3(BJ)": 12.19, "r²SCAN-D4": 12.35, "B2GP-PLYP-D3(BJ)": 12.21, "CCSD(T)": 12.16}, "agreement": "They agree on its sign, and span 0.20 eV (2% of ωB97M-V's).", "of_which_eV": {"zero-point": -0.11, "spin–orbit": -0.15}, "dissociation_energy_of_IrH2Cl⁺_into_these_in_ωB97M-V_eV": 3.04}, {"dissociative ionisation": "e⁻ + IrH2Cl → IrH2 + Cl⁺ + 2 e⁻", "eV": {"ωB97M-V": 16.4, "PBE0-D3(BJ)": 16.4, "r²SCAN-D4": 16.57, "B2GP-PLYP-D3(BJ)": 16.3, "CCSD(T)": 16.28}, "agreement": "They agree on its sign, and span 0.29 eV (2% of ωB97M-V's).", "of_which_eV": {"zero-point": -0.1, "spin–orbit": -0.05}, "dissociation_energy_of_IrH2Cl⁺_into_these_in_ωB97M-V_eV": 7.29}, {"dissociative attachment": "e⁻ + IrH2Cl → IrH2⁻ + Cl", "eV": {"ωB97M-V": 2.68, "PBE0-D3(BJ)": 2.6, "r²SCAN-D4": 2.63, "B2GP-PLYP-D3(BJ)": 2.39, "CCSD(T)": 2.3}, "agreement": "They agree on its sign, and span 0.38 eV (14% of ωB97M-V's).", "of_which_eV": {"zero-point": -0.12, "spin–orbit": 0.05}, "dissociation_energy_of_IrH2Cl⁻_into_these_in_ωB97M-V_eV": 5.24}, {"dissociative attachment": "e⁻ + IrH2Cl → IrH2 + Cl⁻", "eV": {"ωB97M-V": -0.17, "PBE0-D3(BJ)": -0.1, "r²SCAN-D4": -0.03, "B2GP-PLYP-D3(BJ)": -0.1, "CCSD(T)": -0.14}, "agreement": "They leave its sign open, as one is within 0.05 eV of zero, and span 0.14 eV (82% of ωB97M-V's).", "of_which_eV": {"zero-point": -0.1, "spin–orbit": -0.03}, "dissociation_energy_of_IrH2Cl⁻_into_these_in_ωB97M-V_eV": 2.39}, {"ion pair": "e⁻ + IrH2Cl → IrH2⁺ + Cl⁻ + e⁻", "eV": {"ωB97M-V": 8.57, "PBE0-D3(BJ)": 8.67, "r²SCAN-D4": 8.78, "B2GP-PLYP-D3(BJ)": 8.7, "CCSD(T)": 8.64}, "agreement": "They agree on its sign, and span 0.21 eV (2% of ωB97M-V's).", "of_which_eV": {"zero-point": -0.11, "spin–orbit": -0.11}}]}], "notes": ["In ωB97M-V the lowest dissociative ionisation here is e⁻ + IrH2Cl → IrHCl⁺ + H + 2 e⁻, at 12.09 eV. Another is lower in CCSD(T).", "In ωB97M-V the lowest dissociative attachment here is e⁻ + IrH2Cl → IrH2 + Cl⁻, at -0.17 eV. It's the lowest in the other methods too."]}, "structures": [{"species": "IrH2Cl", "spin": "singlet", "spins_relaxed": ["singlet", "triplet", "quintet"], "starts_relaxed": {"by the learned potential": 30, "by DFT": 15}, "in_ωB97X-D3(BJ)": {"parts": [{"part": "Ir", "count": 1, "Hirshfeld_charge_e": 0.19}, {"part": "H", "count": 2, "distances_Å": {"Ir–H": 1.531}, "Hirshfeld_charge_e": -0.01}, {"part": "Cl", "count": 1, "distances_Å": {"Ir–Cl": 2.184}, "Hirshfeld_charge_e": -0.17}], "angles_degrees": {"Cl–Ir–H": [101], "H–Ir–H": [88]}, "zero_point_energy_eV": 0.445, "harmonic_wavenumbers_cm⁻¹": "421 496 531 781 2452 2490", "atoms_Å": "Ir 0.000 0.000 0.000; H 0.457 -0.677 -1.295; H 1.473 0.299 0.290; Cl -0.328 -1.737 1.281"}}, {"species": "IrH2Cl⁺", "spin": "doublet", "⟨S²⟩_in_ωB97M-V": 0.76, "spins_relaxed": ["doublet", "quartet"], "starts_relaxed": {"by the learned potential": 28, "by DFT": 15}, "in_ωB97X-D3(BJ)": {"parts": [{"part": "Ir", "count": 1, "Hirshfeld_charge_e": 0.66, "Hirshfeld_spin": 0.72}, {"part": "H", "count": 2, "distances_Å": {"Ir–H": 1.528}, "Hirshfeld_charge_e": 0.09, "Hirshfeld_spin": 0.0}, {"part": "Cl", "count": 1, "distances_Å": {"Ir–Cl": 2.106}, "Hirshfeld_charge_e": 0.17, "Hirshfeld_spin": 0.28}], "angles_degrees": {"Cl–Ir–H": [93], "H–Ir–H": [75]}, "zero_point_energy_eV": 0.462, "harmonic_wavenumbers_cm⁻¹": "498 592 635 783 2454 2496", "atoms_Å": "Ir 0.000 0.000 0.000; H 0.572 -0.747 -1.204; H 1.514 0.012 0.203; Cl -0.228 -1.774 1.112"}}, {"species": "IrH2Cl⁻", "spin": "doublet", "⟨S²⟩_in_ωB97M-V": 0.75, "spins_relaxed": ["doublet", "quartet"], "starts_relaxed": {"by the learned potential": 24, "by DFT": 9}, "in_ωB97X-D3(BJ)": {"parts": [{"part": "Ir", "count": 1, "Hirshfeld_charge_e": -0.3, "Hirshfeld_spin": 1.0}, {"part": "H", "count": 2, "distances_Å": {"Ir–H": 1.569}, "Hirshfeld_charge_e": -0.11, "Hirshfeld_spin": 0.0}, {"part": "Cl", "count": 1, "distances_Å": {"Ir–Cl": 2.374}, "Hirshfeld_charge_e": -0.48, "Hirshfeld_spin": 0.01}], "angles_degrees": {"Cl–Ir–H": [147], "H–Ir–H": [66]}, "zero_point_energy_eV": 0.389, "harmonic_wavenumbers_cm⁻¹": "283 284 334 845 2241 2292", "atoms_Å": "Ir 0.000 0.000 0.000; H 0.462 0.276 -1.474; H 0.974 1.223 -0.135; Cl -1.302 -1.354 1.452"}}], "notes_on_the_results": {"doubts": ["ωB97M-V is 0.37 eV from CCSD(T) for e⁻ + IrH2Cl → IrH2⁻ + Cl, so the main value is unsure.", "The spin–orbit shift, which is only rough for a transition metal's ions, is 0.38 eV for e⁻ + IrH2Cl → IrHCl⁻ + H.", "The methods disagree on the spin of IrH2⁻: the triplet is lower in ωB97M-V, by up to 0.03 eV. The relaxed IrH2⁻ is taken as the singlet in every method."]}, "run_times": ["search over shapes, conformers and spins, with the learned potential OrbMol-v2, 3 runs (3 to 4 atoms): 12 to 18 s each on 4 vCPUs (AMD EPYC).", "ωB97X-D3(BJ) relaxations of a neutral species, with its vibrations, and its single points in four functionals and with spin–orbit coupling, and its ions at that structure, its Hartree–Fock orbitals and its dipole in small fields, in PySCF, 5 runs (1 to 4 atoms): 6 to 1,192 s each on 4 vCPUs (AMD EPYC, Intel Xeon).", "CCSD(T) in a quadruple-zeta basis, in PySCF, 6 runs (3 to 4 atoms): 90 to 505 s each on 8 vCPUs (AMD EPYC).", "search over the ions' shapes, conformers and spins, with the learned potential OrbMol-v2, 3 runs (3 to 4 atoms): 25 to 26 s each on 4 vCPUs (AMD EPYC).", "ωB97X-D3(BJ) relaxations of a cation, with its vibrations, and its single points in four functionals and with spin–orbit coupling, in PySCF, 5 runs (1 to 4 atoms): 4 to 446 s each on 4 vCPUs (AMD EPYC).", "ωB97X-D3(BJ) relaxations of an anion, with its vibrations, and its single points in four functionals and with spin–orbit coupling, in PySCF, 5 runs (1 to 4 atoms): 4 to 452 s each on 4 vCPUs (AMD EPYC).", "CCSD(T) in a quadruple-zeta basis, in PySCF, 9 runs (1 to 3 atoms): 4 to 152 s each on 4 vCPUs (AMD EPYC, Intel Xeon).", "a repeat of a neutral's Hartree–Fock orbitals, in PySCF (4 atoms): 10 s on 16 vCPUs (Intel Xeon)."]}